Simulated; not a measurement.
{"material": "amorphous SiO₂/largely crystalline HfO₂ with an oxide layer of 50% Ba and 50% Sr", "family": "dipole layers between amorphous silica and largely crystalline hafnia", "design": {"dopant": "Ba", "codopant": "Sr", "share": 50}, "added_cations_1e14_per_cm2": {"Ba": 3.63, "Sr": 3.63}, "method": "Learned potentials made this structure. NEP89 quenched the two films, and PET-MAD relaxed them, and then, with every mass set to 25 u, melted the middle of the stack at 5000 K, held it at 3200 K for 4.5 ps, cooled it to 1400 K in 9 ps and then to 100 K, and relaxed it. r²SCAN at 500 eV (PAW, Γ point, dipole correction) then relaxed it for up to 12 steps, towards 0.12 eV/Å. Atoms tagged 0 stayed where the potentials put them, and those tagged 2 moved as one body. The undoped stacks' and crystalline oxides' values were calculated beforehand in the DFT code, with the same PAW files. A threshold shift is the vacuum step of a blank, which is the same stack with a layer of HfO₂, less this stack's.", "check_against_measurements": "This method missed its check: for six elements, differences between mean shifts were 0.32 V off, where 0.25 was allowed and predicting no change gives 0.44. That supports a large change's direction, and not its size. The other quantities are unchecked. No measured shift was compared for Ba. Measured with Sr alone, in other stacks: the most negative of five caps of unknown dose (Kirsch et al., Applied Physics Letters, 2008), whose shifts were 0.25 to 0.6 V in size (Sivasubramani et al., VLSI Symposium 2007).", "limits": "There is no silicon channel, gate metal or fixed charge, and the layer was put at the interface by hand. The potentials have no explicit long-range electrostatics. PET-MAD's energies favour large dipoles more than r²SCAN's do, so it probably exaggerates differences between layers. The slab's free faces can set its gap. The melt's height is fixed by an assumed volume for each oxide, which the added thickness mostly repeats.", "note": "This is one small glass. Its step scatters from glass to glass by 0.6 to 1.2 V, depending on the layer, so only the mean of many is a prediction. A state's shares are as the DFT code divides it among the atoms, and another division would give other shares.", "zero_of_the_shifts": "The blank only adds HfO₂ to HfO₂, which should shift nothing, yet its vacuum step lies 0.26 ± 0.05 V from that of the stack with no layer, for an unknown cause. So the zero of these shifts is unsure by about that much, and those from the blank were mostly more negative than the measured ones.", "threshold_shift_of_all_cells_V": {"mean": -1.174, "standard_error": 0.09, "cells": 127, "mean_from_the_stack_with_no_layer": -0.912}, "r2SCAN": {"vacuum_step_hafnia_less_silica_eV": -0.32, "slab_gap_eV": 3.739, "highest_filled_state_shares": {"O": 0.95, "Si": 0.0, "Hf": 0.04, "Sr": 0.01, "Ba": 0.0}, "lowest_empty_state_shares": {"O": 0.58, "Si": 0.06, "Hf": 0.13, "Sr": 0.09, "Ba": 0.15}, "threshold_shift_V": -0.97, "largest_force_left_eV_per_angstrom": 0.077, "dopants": {"Ba": {"effective_coordination_number": 5.24, "oxygen_bond_angstrom": 2.725, "share_of_its_oxygens_on_Si": 0.33, "share_of_its_oxygens_on_Hf": 0.76}, "Sr": {"effective_coordination_number": 5.45, "oxygen_bond_angstrom": 2.526, "share_of_its_oxygens_on_Si": 0.48, "share_of_its_oxygens_on_Hf": 0.7}}, "Si_O_Si_bridges": 43, "oxygens_on_one_Si": 10, "O_O_bonds": 0}, "structure_from_the_learned_potentials": {"cell_angstrom": [10.5, 10.5, 29.0], "elements": "O Si O Si O O O Si Si Si Si O O O O O O O Si O O O O O O O O Si Si O O O Si Si Si Si O O O O O Si O Si Si O O Si O O O Si Si Si O O Si O O O O O O O O O O Si Si O O Si O O O Hf Hf O O O O Hf Hf O O Hf O O O Hf Hf O Hf O O O O O O Hf Hf Hf O Hf Hf O O O O O O O O O Hf Hf Hf O O O O Hf Hf O O O Hf O O Hf O Hf Hf O Hf O O O O Hf O O O O O Sr Ba Ba Sr O O O O O O Ba Sr O Sr Ba", "tags": "0001110010001000011100110010001011000011000011100001111111001111101111101221112211222212211111211122221112111111111222212222221111212121221222221111111111111111", "positions_angstrom": [[5.39, 8.342, 5.65], [2.246, 3.444, 5.733], [2.34, 6.485, 7.717], [3.529, 8.857, 10.558], [9.026, 5.29, 10.454], [9.312, 0.194, 13.129], [1.194, 2.421, 5.016], [0.856, 8.887, 6.232], [7.697, 4.551, 9.902], [4.861, 2.137, 6.348], [2.404, 6.354, 6.088], [0.125, 1.775, 7.341], [8.914, 9.845, 10.714], [1.341, 10.381, 5.794], [5.27, 7.155, 7.965], [6.27, 3.005, 6.36], [5.158, 4.375, 8.208], [3.583, 3.711, 10.248], [2.221, 0.926, 10.684], [3.878, 4.615, 14.858], [3.773, 2.955, 5.441], [7.704, 4.504, 8.244], [7.178, 0.971, 12.023], [1.564, 5.812, 14.189], [3.962, 6.274, 5.72], [1.108, 8.76, 7.829], [2.487, 7.762, 10.005], [6.443, 4.4, 7.213], [5.823, 9.786, 6.263], [7.312, 9.922, 5.674], [7.102, 0.598, 9.502], [1.628, 7.661, 5.493], [5.405, 4.15, 14.329], [6.966, 1.756, 10.593], [0.986, 2.712, 8.321], [5.941, 8.342, 8.821], [6.418, 5.698, 6.221], [5.719, 9.681, 7.892], [3.019, 10.252, 9.93], [0.55, 8.711, 12.796], [4.353, 1.982, 7.899], [0.433, 1.247, 5.837], [5.031, 0.62, 5.79], [8.786, 10.09, 6.227], [0.406, 10.285, 12.988], [5.072, 8.476, 10.19], [3.455, 8.881, 12.147], [1.553, 7.498, 8.731], [9.752, 8.802, 5.964], [9.444, 0.815, 5.375], [1.853, 4.984, 5.398], [3.772, 3.168, 11.798], [0.071, 5.276, 9.931], [2.864, 5.032, 13.648], [0.952, 0.571, 11.63], [1.204, 0.437, 14.212], [8.112, 10.064, 12.157], [5.537, 2.378, 10.22], [0.121, 3.906, 8.968], [8.699, 10.322, 7.842], [7.499, 8.373, 9.198], [6.428, 5.219, 10.532], [6.324, 5.456, 14.218], [0.228, 6.689, 9.147], [1.636, 1.891, 9.554], [2.088, 3.343, 7.332], [0.975, 5.16, 11.214], [8.144, 9.891, 9.278], [4.611, 3.13, 9.086], [8.015, 2.988, 10.503], [7.336, 8.853, 12.798], [5.295, 6.881, 6.363], [4.409, 7.623, 18.928], [7.783, 0.569, 23.98], [7.455, 9.319, 22.167], [8.01, 5.693, 19.911], [8.608, 10.481, 18.105], [3.47, 10.217, 19.735], [10.224, 0.574, 23.929], [4.926, 9.325, 21.971], [1.168, 5.968, 17.659], [0.816, 1.421, 16.058], [1.092, 4.069, 22.456], [2.532, 4.067, 23.982], [4.973, 7.573, 23.929], [8.929, 5.819, 23.556], [1.011, 3.927, 20.33], [7.783, 4.069, 23.984], [2.206, 2.319, 22.168], [6.88, 2.368, 19.341], [5.337, 9.432, 19.308], [5.922, 2.98, 15.294], [10.424, 7.706, 17.738], [1.067, 0.805, 20.288], [2.533, 0.568, 23.982], [10.074, 9.331, 18.888], [8.664, 1.174, 19.709], [7.208, 9.15, 18.156], [7.455, 2.32, 22.168], [3.677, 5.818, 23.557], [3.678, 9.317, 23.555], [6.342, 4.07, 22.457], [5.131, 2.554, 18.355], [1.512, 5.697, 19.583], [1.689, 9.453, 19.569], [2.205, 9.319, 22.167], [9.259, 7.308, 16.274], [6.726, 5.722, 18.402], [8.689, 3.768, 19.394], [6.328, 4.2, 20.385], [3.355, 5.054, 19.344], [0.436, 2.296, 17.895], [5.846, 0.252, 15.178], [4.886, 10.191, 17.588], [10.257, 2.356, 19.78], [1.092, 0.569, 22.456], [8.929, 2.319, 23.557], [10.224, 4.074, 23.926], [10.178, 2.326, 21.972], [6.576, 7.305, 20.409], [7.784, 7.569, 23.981], [1.093, 7.569, 22.454], [8.928, 9.319, 23.556], [2.533, 7.567, 23.98], [10.177, 9.328, 21.97], [10.176, 5.828, 21.97], [5.125, 5.957, 19.708], [9.659, 6.401, 19.123], [10.26, 2.78, 15.112], [2.155, 7.594, 13.201], [2.205, 5.817, 22.167], [4.992, 1.414, 16.65], [6.342, 7.569, 22.456], [6.157, 0.672, 20.236], [6.342, 0.568, 22.455], [7.374, 1.613, 17.468], [7.455, 5.818, 22.17], [10.224, 7.574, 23.926], [1.453, 7.567, 20.309], [3.678, 2.318, 23.558], [4.928, 2.324, 21.973], [4.973, 4.073, 23.928], [4.974, 0.57, 23.928], [4.926, 5.827, 21.972], [2.954, 8.386, 14.7], [3.73, 0.087, 13.993], [6.99, 8.222, 15.68], [9.329, 4.606, 16.748], [3.362, 2.188, 19.912], [2.992, 1.46, 16.121], [3.592, 6.14, 12.703], [1.732, 8.707, 17.707], [3.344, 1.572, 11.71], [2.534, 3.682, 12.778], [9.667, 0.209, 16.371], [10.402, 3.375, 12.472], [7.88, 1.471, 14.954], [5.05, 3.476, 12.774], [5.97, 6.772, 12.142], [3.337, 6.922, 16.657]]}, "structure_after_r2SCAN": {"cell_angstrom": [10.5, 10.5, 29.0], "elements": "O Si O Si O O O Si Si Si Si O O O O O O O Si O O O O O O O O Si Si O O O Si Si Si Si O O O O O Si O Si Si O O Si O O O Si Si Si O O Si O O O O O O O O O O Si Si O O Si O O O Hf Hf O O O O Hf Hf O O Hf O O O Hf Hf O Hf O O O O O O Hf Hf Hf O Hf Hf O O O O O O O O O Hf Hf Hf O O O O Hf Hf O O O Hf O O Hf O Hf Hf O Hf O O O O Hf O O O O O Sr Ba Ba Sr O O O O O O Ba Sr O Sr Ba", "tags": "0001110010001000011100110010001011000011000011100001111111001111101111101221112211222212211111211122221112111111111222212222221111212121221222221111111111111111", "positions_angstrom": [[5.39, 8.342, 5.65], [2.246, 3.444, 5.733], [2.34, 6.485, 7.717], [3.537, 8.88, 10.542], [9.029, 5.298, 10.448], [9.306, 0.203, 13.081], [1.194, 2.421, 5.016], [0.856, 8.887, 6.232], [7.701, 4.557, 9.902], [4.861, 2.137, 6.348], [2.404, 6.354, 6.088], [0.125, 1.775, 7.341], [8.932, 9.871, 10.682], [1.341, 10.381, 5.794], [5.27, 7.155, 7.965], [6.27, 3.005, 6.36], [5.158, 4.375, 8.208], [3.569, 3.693, 10.222], [2.213, 0.903, 10.659], [3.981, 4.67, 14.749], [3.773, 2.955, 5.441], [7.704, 4.504, 8.244], [7.185, 1.005, 12.009], [1.661, 5.836, 14.134], [3.962, 6.274, 5.72], [1.108, 8.76, 7.829], [2.49, 7.781, 9.998], [6.443, 4.4, 7.213], [5.823, 9.786, 6.263], [7.312, 9.922, 5.674], [7.089, 0.6, 9.495], [1.628, 7.661, 5.493], [5.468, 4.091, 14.243], [6.967, 1.769, 10.579], [0.986, 2.712, 8.321], [5.941, 8.342, 8.821], [6.418, 5.698, 6.221], [5.719, 9.681, 7.892], [3.047, 10.266, 9.877], [0.595, 8.723, 12.929], [4.353, 1.982, 7.899], [0.433, 1.247, 5.837], [5.031, 0.62, 5.79], [8.786, 10.09, 6.227], [0.395, 10.303, 12.998], [5.075, 8.477, 10.187], [3.445, 8.964, 12.129], [1.553, 7.498, 8.731], [9.752, 8.802, 5.964], [9.444, 0.815, 5.375], [1.853, 4.984, 5.398], [3.782, 3.133, 11.761], [0.077, 5.269, 9.936], [2.952, 5.071, 13.544], [0.973, 0.477, 11.598], [1.135, 0.556, 14.199], [8.112, 10.09, 12.112], [5.529, 2.376, 10.211], [0.121, 3.906, 8.968], [8.699, 10.322, 7.842], [7.498, 8.376, 9.19], [6.433, 5.22, 10.529], [6.521, 5.281, 14.093], [0.235, 6.682, 9.144], [1.621, 1.877, 9.544], [2.088, 3.343, 7.332], [0.978, 5.169, 11.218], [8.136, 9.898, 9.271], [4.609, 3.128, 9.079], [8.014, 2.994, 10.472], [7.288, 8.905, 12.716], [5.295, 6.881, 6.363], [4.667, 7.514, 18.358], [7.532, 0.469, 24.026], [7.204, 9.219, 22.213], [7.836, 5.556, 20.061], [8.491, 10.564, 18.037], [3.23, 9.786, 19.709], [9.973, 0.474, 23.975], [4.675, 9.225, 22.016], [0.652, 5.769, 17.664], [0.624, 1.487, 16.059], [0.842, 3.969, 22.502], [2.281, 3.968, 24.028], [4.722, 7.474, 23.975], [8.678, 5.719, 23.602], [0.834, 3.824, 20.351], [7.532, 3.969, 24.03], [1.955, 2.219, 22.214], [6.694, 2.33, 19.412], [5.183, 9.344, 19.299], [5.916, 2.983, 15.311], [10.014, 7.561, 17.736], [0.888, 0.676, 20.334], [2.282, 0.468, 24.028], [9.832, 9.29, 18.816], [8.443, 1.105, 19.747], [7.043, 9.284, 18.188], [7.204, 2.22, 22.214], [3.426, 5.718, 23.603], [3.427, 9.217, 23.601], [6.092, 3.97, 22.503], [4.944, 2.652, 18.418], [1.155, 5.621, 19.574], [1.352, 9.278, 19.571], [1.954, 9.219, 22.213], [8.743, 7.22, 16.353], [6.675, 5.548, 18.409], [8.518, 3.695, 19.531], [6.093, 4.148, 20.418], [3.065, 5.374, 19.194], [0.194, 2.014, 17.972], [5.648, 0.255, 15.271], [4.706, 10.406, 17.751], [10.079, 2.246, 19.848], [0.841, 0.469, 22.502], [8.678, 2.22, 23.603], [9.973, 3.974, 23.972], [9.927, 2.226, 22.018], [6.265, 7.218, 20.426], [7.533, 7.469, 24.027], [0.842, 7.469, 22.5], [8.677, 9.219, 23.602], [2.282, 7.468, 24.026], [9.926, 9.228, 22.016], [9.926, 5.728, 22.016], [4.987, 5.904, 19.535], [9.372, 6.439, 19.286], [10.05, 2.84, 15.162], [2.251, 7.648, 13.217], [1.954, 5.718, 22.213], [4.841, 1.533, 16.697], [6.092, 7.469, 22.502], [5.845, 0.642, 20.263], [6.091, 0.468, 22.501], [7.228, 1.715, 17.492], [7.205, 5.718, 22.216], [9.973, 7.474, 23.972], [1.161, 7.453, 20.377], [3.427, 2.218, 23.604], [4.677, 2.225, 22.019], [4.722, 3.973, 23.974], [4.723, 0.471, 23.974], [4.676, 5.728, 22.018], [3.105, 8.347, 14.729], [3.619, 0.173, 14.03], [6.299, 8.208, 16.056], [8.472, 4.574, 16.636], [3.291, 1.758, 19.986], [2.858, 1.581, 16.138], [3.669, 6.187, 12.611], [1.422, 8.42, 17.742], [3.324, 1.555, 11.688], [2.576, 3.704, 12.737], [9.512, 0.229, 16.259], [10.36, 3.505, 12.623], [7.732, 1.312, 14.877], [5.077, 3.374, 12.737], [6.113, 6.799, 12.172], [2.866, 6.604, 16.662]]}, "run_times": ["melt and quench of 2 cells with the learned potential PET-MAD, 64 runs (160 atoms): 2,020 to 5,320 s each on 4 vCPUs (AMD EPYC, Intel Xeon).", "r²SCAN relaxation, 127 runs (160 atoms): 115 to 1,219 s each on 16 vCPUs (AMD EPYC, Intel Xeon).", "HSE06 single point, 4 runs (160 atoms): 393 to 486 s each on 16 vCPUs (AMD EPYC)."]}